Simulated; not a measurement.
{"formula": "Sc3FeRh4", "space_group": "P4/mmm", "property": "plasma frequency and Fermi velocity", "method": {"name": "r²SCAN", "program": "The DFT code and BoltzTraP2 26.3.1", "known_error": "In our tests on 28 metals, its plasma frequencies missed the measured ones by 13% in the median and were mostly too high, most of all in the magnets Fe and FeSn, at 1.7 and 2.6 times the measured."}, "notes": ["These are the figures of the magnetic order that is given, and can change much with that order.", "The remaining notes are on the crystal's structure and ground state.", "r²SCAN puts the magnetic metals Cr, Fe and Co too low in energy beside many of their compounds, so one that has been made can seem unstable, most of all where that element is among its competing phases.", "r²SCAN can give a metal moments that are too large, or that the real one lacks, and can choose the wrong order."], "caution": "Some of these results are doubtful; see the notes after them.", "values": {"plasma_frequency_eV": null, "rms_fermi_velocity_1e5_m_per_s": null, "resistivity_times_mean_free_path_1e-16_ohm_m2": null}, "structure": {"cell": {"a": 3.166, "c": 12.56}, "sites": [["Sc", "1a", 0, 0, 0], ["Sc", "2g", 0, 0, 0.2583], ["Fe", "1b", 0, 0, 0.5], ["Rh", "2h", 0.5, 0.5, 0.129], ["Rh", "2h", 0.5, 0.5, 0.3875]], "relaxed_in": "r²SCAN", "starting_structure": "a calculated one from the Alexandria database"}, "ground_state": {"method": "r²SCAN", "program": "dft", "energy_above_hull_meV_per_atom": 34, "magnetic_order": "antiferromagnetic"}, "notes_on_the_results": {"notes": ["The sums over the Fermi surface are at 300 K, without spin–orbit coupling. The plasma frequency is Drude's, unscreened. All electrons are taken to have one mean free path λ, which isn't calculated. Correlations that make electrons heavier are left out. The figures below failed a check, so they are only a guide, and aren't given as values.", "The plasma frequency is 2.40 eV in the ab plane and 1.91 along c, with a root mean square of 2.25. The root-mean-square velocity is 3.15 × 10⁵ m/s. On their own k-mesh, these sums have 0.31 states per eV and atom at the Fermi level.", "The resistivity times λ is 31.1 × 10⁻¹⁶ Ω m² in the ab plane and 57.7 along c, with a harmonic mean of 36.7.", "These figures aren't quite converged: between the two densest k-meshes that were used, the lowest, the middle and the highest plasma frequency differ by 0.02, 0.13 and 0.13 eV, and their root mean square by 4%.", "These figures fail our check of the slopes at some points, where the interpolated ones are about 9% too shallow."]}, "run_times": {"this_property": ["r²SCAN single point with band energies, 55 runs (16 atoms, 338 k-points, spin-polarised): from 32 s (bands at 49 k-points) to 1.9 min (bands at 320 k-points) on 16 vCPUs (AMD EPYC), summing to 74 min.", "BoltzTraP2, band interpolation and Boltzmann transport, 5 runs (16 atoms, 26 bands): from 8 s (49 irreducible k-points) to 19 s (1,386 irreducible k-points) on 4 vCPUs (AMD EPYC), summing to 60 s.", "BoltzTraP2, band interpolation and Boltzmann transport, 2 runs (16 atoms, 26 bands): 88 s (3,720 irreducible k-points) and 11 min (9,933 irreducible k-points) on 32 vCPUs.", "Together these used 27 vCPU-hours."]}}